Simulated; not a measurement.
{"formula": "TiGe2F8", "space_group": "C2/m", "property": "spin–orbit splittings at the band edges", "method": {"name": "r²SCAN with spin–orbit coupling", "program": "dft", "known_error": "In our tests on 11 semiconductors with no atom heavier than tellurium, r²SCAN's split-off energies were typically 5% under the measured ones (in Carrier and Wei, arXiv:cond-mat/0403409), while its gaps are usually too narrow, and its spin splittings have had only one test against measurement (Sakano et al., arXiv:1205.3005)."}, "notes": ["The bands, and so the gap, were made self-consistent with spin–orbit coupling, with no atom moved.", "The crystal has an inversion, which with time reversal keeps every level twofold, so no band's spins are split.", "Coordinates of k are in the reciprocal axes of the conventional cell.", "The remaining notes are on the crystal's structure and ground state.", "In our tests on five chlorides and bromides, the gap in r²SCAN with a U was up to 1.5 eV too narrow. We have tested no fluoride, whose gap may be several eV too narrow."], "structure": {"cell": {"a": 9.153, "b": 7.035, "c": 5.028, "beta": 105.05}, "sites": [["Ti", "2a", 0, 0, 0], ["Ge", "4i", 0.3533, 0, 0.7223], ["F", "4i", 0.1253, 0, 0.755], ["F", "4i", 0.3906, 0, 0.1005], ["F", "8j", 0.1218, 0.188, 0.2123]], "relaxed_in": "r²SCAN+U+rVV10 (U = 1.4 eV on Ti)", "starting_structure": "a calculated one from the Alexandria database"}, "values": {"r²SCAN_gap_without_the_coupling_eV": 2.78, "r²SCAN_gap_with_the_coupling_eV": 2.78, "valence_top_at": "zone-boundary point k = (1, 0, −0.5)", "conduction_bottom_at": "zone-boundary point k = (0.5, 0.5, −0.5)", "valence_spin_splitting_meV": 0, "valence_spin_splitting_coefficient_α_eV_Å": 0, "conduction_spin_splitting_meV": 0, "conduction_spin_splitting_coefficient_α_eV_Å": 0}, "ground_state": {"method": "r²SCAN+U+rVV10", "program": "dft", "energy_above_hull_meV_per_atom": 31, "magnetic_order": "none"}, "notes_on_the_results": {"notes": ["Without the coupling, the conduction edge at the zone-boundary point k = (0.5, 0.5, −0.5) has three levels within 145 meV. With it, the second pair of levels there lies 66 meV higher than the first, and the third 151 meV higher. The closest fit to one threefold level has a split-off energy of 37 meV. That doesn't count as a value, since unrelated levels can fit so small an energy by chance.", "Without the coupling, the valence edge isn't a threefold level that lies clear of the other bands, so it gets no split-off energy."]}, "run_times": {"this_property": ["r²SCAN single point, 2 runs (11 atoms): 6 s (60 k-points) and 15 s (256 k-points) on 4 vCPUs (AMD EPYC).", "r²SCAN single point with band energies, 2 runs (11 atoms, 60 k-points): 10 s (bands at 40 k-points) and 15 s (bands at 117 k-points) on 4 vCPUs (AMD EPYC).", "r²SCAN+SOC single point with band energies (11 atoms, 60 k-points, with a search for the band edges over many further k-points): 12 s on 16 vCPUs (AMD EPYC).", "Together these used 6.3 vCPU-minutes."]}}